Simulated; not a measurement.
{"formula": "CuIn2S3Cl", "space_group": "R-3m", "property": "electric field gradients and quadrupole couplings", "method": {"name": "r²SCAN", "program": "dft", "known_error": "In our tests on 74 crystals, 83 quadrupole couplings of various elements lay typically 10% from the measured ones, and within 25% four times in five, though small ones can be far off."}, "notes": ["The gradients are for atoms at rest. Vzz is the tensor's principal value of largest size. A coupling is the size of eQVzz/h, for the isotope's tabulated quadrupole moment Q (Stone, IAEA, INDC(NDS)-0833, 2021). A site's number counts its element's sites in the structure's order.", "Spin–orbit coupling is left out, which can move the gradients at and beside In. In our tests it moved some heavy elements' by next to nothing, and Bi's in Bi₂Se₃ by over half.", "The remaining notes are on the crystal's structure and ground state.", "r²SCAN puts Cu's and Ag's filled d levels too high, so such a compound's gap is typically 0.6 to 1.1 eV too narrow, and can close."], "values": {"sites": {"Cu": {"Vzz_1e21_V_per_m2": 9.23, "asymmetry": 0.0, "Vzz_axis": "along c", "isotope": "63Cu", "quadrupole_coupling_size_MHz": 49.1, "highest_NQR_line_MHz": 24.6}, "In1": {"Vzz_1e21_V_per_m2": -1.95, "asymmetry": 0.0, "isotope": "115In", "quadrupole_coupling_size_MHz": 36.5, "highest_NQR_line_MHz": 6.08}, "In2": {"Vzz_1e21_V_per_m2": 19.6, "asymmetry": 0.03, "isotope": "115In", "quadrupole_coupling_size_MHz": 366, "highest_NQR_line_MHz": 61.0}, "S": {"Vzz_1e21_V_per_m2": 0.47, "asymmetry": 0.21, "isotope": "33S", "quadrupole_coupling_size_MHz": 0.793, "highest_NQR_line_MHz": 0.4}, "Cl": {"Vzz_1e21_V_per_m2": 1.36, "asymmetry": 0.0, "isotope": "35Cl", "quadrupole_coupling_size_MHz": 2.68, "highest_NQR_line_MHz": 1.34}}}, "structure": {"cell": {"a": 7.5, "c": 18.723}, "sites": [["Cu", "6c", 0, 0, 0.418], ["In", "3a", 0, 0, 0], ["In", "9d", 0.5, 0, 0.5], ["S", "18h", 0.1595, 0.8405, 0.0887], ["Cl", "6c", 0, 0, 0.2549]], "relaxed_in": "r²SCAN", "starting_structure": "a calculated one, made by putting other elements into a structure from the Materials Project or the Crystallography Open Database and relaxing it with the learned potential PET-OMat"}, "ground_state": {"method": "r²SCAN", "program": "dft", "energy_above_hull_meV_per_atom": 16, "magnetic_order": "none"}, "notes_on_the_results": {"notes": ["By Löwdin's projections, Cu's d orbitals hold 9.80 electrons, and dxy + dx²−y² − (dxz + dyz)/2 − dz² is −0.04, with z along the axis of Vzz. These counts move charge from anions to cations, so they compare only between sites with like neighbours, and to about 0.03 electron. A positive imbalance makes Vzz more positive, but uneven p orbitals, which aren't counted, often outweigh it."]}, "run_times": {"this_property": ["r²SCAN single point with electric field gradients (14 atoms, 5×5×5 k-mesh): 7 s on 4 vCPUs (AMD EPYC).", "r²SCAN single point (14 atoms, 5×5×5 k-mesh): 8 s on 4 vCPUs (AMD EPYC).", "Together these used 60 vCPU-seconds."]}}